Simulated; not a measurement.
{"formula": "C14H10ClN3Pd", "space_group": "C2/c", "property": "effective masses", "method": {"name": "r²SCAN+rVV10 without spin–orbit coupling or phonons, as the bare bands' conductivity masses, averaged over each edge's carriers at 300 K", "program": "The DFT code and BoltzTraP2 26.3.1"}, "notes": ["A carrier's mass is the harmonic mean over directions.", "The distance to the next band is the least at one k-point, among the states within 0.1 eV of the edge.", "Coordinates of k are in the reciprocal axes of the conventional cell.", "The remaining notes are on the crystal's structure and ground state.", "In a crystal of molecules, the gap in r²SCAN+rVV10 was typically 35 to 45% narrower than by G₀W₀ in our tests."], "values": {"electron_mass_mₑ": 6.0, "electron_masses_by_direction_mₑ": {"at 11° from [10−1]": 4.8, "along b": 6.5, "at 23° from [101]": 7.3}, "electron_density_of_states_mass_mₑ": 10, "effective_density_of_conduction_states_at_300_K_per_cm3": 8.5e+20, "conduction_bottom_at": "near k = (0.29, 0, −0.05)", "distance_to_the_next_conduction_band_eV": 0.0, "hole_mass_mₑ": 7.2, "hole_masses_by_direction_mₑ": {"at 2° from c": 3.1, "at 2° from the normal to the bc plane": 21, "along b": 21}, "hole_density_of_states_mass_mₑ": 8.3, "effective_density_of_valence_states_at_300_K_per_cm3": 6e+20, "valence_top_at": "zone-boundary point k = (0, 1, 0)", "distance_to_the_next_valence_band_eV": 0.15}, "structure": {"cell": {"a": 10.613, "b": 13.351, "c": 8.635, "beta": 100.84}, "sites": [["Pd", "4e", 0, 0.0791, 0.25], ["C", "8f", 0.0501, 0.2183, 0.707], ["C", "8f", 0.0799, 0.1172, 0.682], ["C", "8f", 0.1657, 0.0552, 0.6126], ["C", "8f", 0.1626, 0.4801, 0.5244], ["C", "8f", 0.1833, 0.4179, 0.0078], ["C", "8f", 0.2196, 0.1117, 0.0697], ["C", "8f", 0.2379, 0.4113, 0.4638], ["N", "4e", 0, 0.9384, 0.25], ["N", "8f", 0.1463, 0.0462, 0.1287], ["H", "8f", 0.0954, 0.2834, 0.6675], ["H", "8f", 0.0883, 0.4547, 0.5856], ["H", "8f", 0.1268, 0.3622, 0.0556], ["H", "8f", 0.1979, 0.1898, 0.0865], ["H", "8f", 0.2224, 0.3316, 0.4724], ["Cl", "4e", 0, 0.2539, 0.25]], "relaxed_in": "r²SCAN+rVV10", "starting_structure": "a measured one from the Crystallography Open Database"}, "ground_state": {"method": "r²SCAN+rVV10", "program": "dft", "energy_above_hull_meV_per_atom": 236, "magnetic_order": "none"}, "notes_on_the_results": {"notes": ["Two bands meet at the conduction bottom, to within 5 meV."], "on_the_method": {"known_error": "We have no test on crystals of molecules or on bands as narrow as its electrons' and holes', whose masses depend strongly on the functional, and whose real carriers often hop as small polarons."}}, "run_times": {"this_property": ["r²SCAN+rVV10 single point with band energies, 7 runs (58 atoms, 24 k-points): from 11 s (bands at 37 k-points) to 2.4 min (bands at 320 k-points) on 16 vCPUs, summing to 5.3 min.", "BoltzTraP2, band interpolation and Boltzmann transport (58 atoms, 8 bands, 498 irreducible k-points): 11 s on 4 vCPUs (AMD EPYC).", "Together these used 86 vCPU-minutes."]}}